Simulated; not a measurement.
{"formula": "BaIr2Ga5", "space_group": "Immm", "property": "relaxed structure and formation energy", "method": {"name": "r²SCAN", "program": "dft", "known_error": "On alloys and other crystals with few anions or none in our tests, it missed measured formation enthalpies by 0.05 eV per atom and volumes by 1.5% on average. Its competing phases and elements may have used any of our builds. Put on one zero, their energies agreed within 0.13 meV per atom in nine of ten, but about one magnetic run in fifty ended in another state."}, "notes": ["A learned potential took the relaxation's first steps, and DFT finished it. No distortion of lower symmetry was looked for, except any that an order of spins or orbitals brings, so the crystal may be unstable against one.", "The values with spin–orbit coupling rest on a further run, with no atom moved. All the others leave it out.", "The hull is built from a list of measured and predicted phases of these elements, in the same method. Most of those were relaxed by a learned potential and then loosely by DFT, which in a few left the potential's cell as it was.", "In our tests the cohesive energies of 22 transition metals missed by 0.4 eV per atom on average, and a compound carries its elements' errors in proportion.", "The states at the Fermi level are averaged over about 0.1 eV.", "A label such as Ga1 counts that element's sites, in the structure's order.", "The formation energy is relative to bcc Ba, fcc Ir and α-Ga.", "Our list of phases has no other structure of this formula, so none was compared."], "values": {"formation_energy_eV_per_atom": -0.561, "energy_above_hull_meV_per_atom": 0, "cohesive_energy_eV_per_atom": 4.37, "band_gap_eV": 0.0, "states_at_fermi_level_per_eV_per_atom": 0.37, "unenhanced_sommerfeld_coefficient_mJ_per_K2_per_mol_of_atoms": 0.88, "density_g_per_cm3": 8.78, "volume_Å3_per_atom": 20.57, "magnetic_order": "none", "formation_energy_with_spin_orbit_eV_per_atom": -0.554, "band_gap_with_spin_orbit_eV": 0.0, "states_at_fermi_level_with_spin_orbit_per_eV_per_atom": 0.38, "dimensions_of_bonding": 3, "is_polar": false, "nearest_neighbours_Å": {"Ir–Ga": 2.34, "Ba–Ga": 3.57}, "neighbours": {"Ba": "14 Ga (8 at 3.57, 2 at 3.58 and 4 at 3.82 Å), 4 Ir at 3.75 Å and 2 Ba at 4.22 Å", "Ir": "7 Ga (1 at 2.34, 2 at 2.50 and 4 at 2.57 Å) and 2 Ba at 3.75 Å", "Ga1": "2 Ir at 2.34 Å (180° apart), 8 Ga at 3.16 Å and 2 Ba at 3.58 Å [distorted cuboctahedron]", "Ga2": "3 Ir (1 at 2.50 and 2 at 2.57 Å), 5 Ga (3 at 2.80 and 2 at 3.16 Å) and 3 Ba (2 at 3.57 and 1 at 3.82 Å) [1 more Ga at 3.78 Å]"}, "lowest_mixture_of_other_formulas": [{"formula": "BaIr2Ga3", "space_group": "Cmcm", "share_of_atoms": 0.45, "formation_energy_eV_per_atom": -0.632, "structure_is_from": "OQMD"}, {"formula": "IrGa2", "space_group": "Cmcm", "share_of_atoms": 0.3, "formation_energy_eV_per_atom": -0.499, "structure_is_from": "the Materials Project"}, {"formula": "BaGa4", "space_group": "I4/mmm", "share_of_atoms": 0.25, "formation_energy_eV_per_atom": -0.509, "structure_is_from": "the Materials Project"}], "energy_above_that_mixture_meV_per_atom": 0}, "structure": {"cell": {"a": 4.217, "b": 7.163, "c": 10.893}, "sites": [["Ba", "2a", 0, 0, 0], ["Ir", "4j", 0.5, 0, 0.2848], ["Ga", "2d", 0.5, 0, 0.5], ["Ga", "8l", 0, 0.1954, 0.3266]], "relaxed_in": "r²SCAN", "before_relaxation": {"source": "a calculated one from the Alexandria database", "space_group": "Immm", "cell": {"a": 4.244, "b": 7.245, "c": 10.805}, "sites": [["Ba", "2a", 0, 0, 0], ["Ir", "4j", 0.5, 0, 0.2799], ["Ga", "2d", 0.5, 0, 0.5], ["Ga", "8l", 0, 0.1956, 0.3332]]}}, "notes_on_the_results": {"notes": ["The relaxed crystal is itself among the listed phases, one from Alexandria.", "No lower state came from starting with parallel or opposed spins."]}, "run_times": {"relaxation_and_ground_state": ["The learned potential PET-MAD, first guess at the structure, which DFT may not use (8 atoms): 12 s on 4 vCPUs (AMD EPYC).", "r²SCAN single point, 6 runs (8 atoms): from 11 s (72 k-points, spin-polarised) to 29 s (288 k-points, spin-polarised, light settings) on 4 vCPUs (AMD EPYC), summing to 1.9 min.", "r²SCAN single point, 4 runs (16 atoms, 144 k-points, spin-polarised, light settings): 10 to 21 s each on 16 vCPUs, summing to 55 s.", "r²SCAN relaxation (8 atoms, 288 k-points, 7 steps): 13 s on 16 vCPUs (Intel Xeon).", "r²SCAN single point with band energies (8 atoms, 288 k-points, bands at 233 k-points): 17 s on 16 vCPUs (AMD EPYC).", "r²SCAN single point with density of states (8 atoms, 135 k-points, 1,080-point k-mesh for the density of states): 11 s on 16 vCPUs (AMD EPYC).", "r²SCAN+SOC single point with density of states (8 atoms, 135 k-points, 1,080-point k-mesh for the density of states): 24 s on 16 vCPUs (AMD EPYC).", "Together these used 40 vCPU-minutes."]}}